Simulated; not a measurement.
{"formula": "NbNi6Te2", "space_group": "I4mm", "property": "Bader charges", "method": {"name": "r²SCAN, with Bader's analysis of the density", "program": "our DFT code", "known_error": "In our tests on over 100 crystals, our DFT code's and VASP's mean charges of an element differed by 0.01 e in the median, and by about 0.3 e at most, in perchlorates, where our DFT code's match a calculation with all the electrons."}, "notes": ["Sites are numbered by element in the order of the structure's list, and are given only where an element's atoms differ by 0.05 e or more.", "A Bader charge is not an oxidation state: in a salt it's usually smaller, and in an alloy it also counts how the atoms share the space.", "Our own script averages the atoms' charges, and gives any maximum of the density on a bond between two like atoms of a non-metal or metalloid to those atoms.", "Electrons between the atoms, as in an electride, count as an atom's unless the density has a maximum there.", "The values leave out spin–orbit coupling."], "structure": {"cell": {"a": 3.704, "c": 19.441}, "sites": [["Nb", "2a", 0, 0, 0], ["Ni", "2a", 0, 0, 0.19], ["Ni", "2a", 0, 0, 0.4991], ["Ni", "4b", 0, 0.5, 0.0898], ["Ni", "4b", 0, 0.5, 0.4082], ["Te", "2a", 0, 0, 0.3209], ["Te", "2a", 0, 0, 0.6849]], "relaxed_in": "r²SCAN", "starting_structure": "a calculated one, made by putting other elements into a structure from the Materials Project or the Crystallography Open Database and relaxing it with the learned potential PET-OMat"}, "values": {"mean_charges_e": {"Nb": 1.29, "Ni": -0.18, "Te": -0.1}, "charges_of_unlike_sites_e": {"Ni1": 0.05, "Ni2": -0.36, "Ni3": -0.21, "Ni4": -0.18}, "mean_basin_volumes_Å3": {"Nb": 12.4, "Ni": 12.0, "Te": 24.5}}, "ground_state": {"method": "r²SCAN", "program": "our DFT code", "energy_above_hull_meV_per_atom": 53, "magnetic_order": "none"}, "run_times": {"this_property": ["Our DFT code, r²SCAN single point with Bader charges (9 atoms, 675 k-points): 43 s on 4 vCPUs (AMD EPYC)."]}}